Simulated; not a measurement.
{"formula": "Ge5Te4S", "space_group": "Imm2", "property": "Raman spectrum", "method": {"name": "harmonic modes at Γ, from force constants by displacements in r²SCAN+rVV10, and Born charges and Raman tensors by perturbation theory in r²SCAN, with Placzek's formula for a powder's areas at 532 nm and 300 K, off resonance", "program": "The DFT code, with our own scripts for the modes, their symmetries and their areas", "known_error": "In our tests on 40 insulators, half of 110 measured Raman lines were met within 1.4%, and nine in ten within 7%; none of those crystals had an imaginary mode at Γ."}, "notes": ["Strongest means of largest area. Widths aren't calculated, and a narrow line may stand taller.", "A mode whose frequency is imaginary or zero has no Raman strength.", "Only a few kinds of bond are examined in naming a mode's motion, so it may also stretch others.", "Polar modes are given at their transverse frequencies, with only the Raman area that is scattered within about 15 cm⁻¹ of those. Their longitudinal and oblique waves scatter at other frequencies, and are left out of the lines, the total and the shares.", "A negative frequency is an imaginary one.", "Stability away from Γ wasn't calculated.", "The values leave out spin–orbit coupling."], "caution": "Some of these results are doubtful; see the notes after them.", "structure": {"cell": {"a": 4.07, "b": 29.217, "c": 4.345}, "sites": [["Ge", "2a", 0, 0, 0], ["Ge", "4d", 0, 0.2, 0.0633], ["Ge", "4d", 0, 0.4055, 0.0676], ["Te", "4d", 0, 0.099, 0.1328], ["Te", "4d", 0, 0.3021, 0.1307], ["S", "2b", 0, 0.5, 0.1501]], "relaxed_in": "r²SCAN+rVV10", "starting_structure": "a calculated one from the Alexandria database"}, "values": {"lines_allowed_by_symmetry": 27, "strongest_line_cm-1": null, "strongest_line_percent_of_area": null, "strongest_line_efficiency_1e-9_per_cm_per_sr": null, "total_efficiency_1e-9_per_cm_per_sr": null, "lines": [{"frequency_cm-1": -68, "symmetry": "B2", "area_percent_of_strongest": null, "kinetic_energy_and_motion": "Ge 66%, S 22%; stretches Ge–S"}, {"frequency_cm-1": 37, "symmetry": "A2", "area_percent_of_strongest": null, "kinetic_energy_and_motion": "Te 63%, Ge 37%"}, {"frequency_cm-1": 38, "symmetry": "B2", "area_percent_of_strongest": null, "kinetic_energy_and_motion": "Te 65%, Ge 35%"}, {"frequency_cm-1": 41, "symmetry": "B1", "area_percent_of_strongest": null, "kinetic_energy_and_motion": "Ge 54%, Te 41%"}, {"frequency_cm-1": 43, "symmetry": "A1", "area_percent_of_strongest": null, "kinetic_energy_and_motion": "Ge 49%, Te 43%"}, {"frequency_cm-1": 58, "symmetry": "A2", "area_percent_of_strongest": null, "kinetic_energy_and_motion": "Te 54%, Ge 46%"}, {"frequency_cm-1": 60, "symmetry": "B1", "area_percent_of_strongest": null, "kinetic_energy_and_motion": "Ge 77%, Te 22%"}, {"frequency_cm-1": 63, "symmetry": "B2", "area_percent_of_strongest": null, "kinetic_energy_and_motion": "Te 63%, Ge 37%"}, {"frequency_cm-1": 65, "symmetry": "A1", "area_percent_of_strongest": null, "kinetic_energy_and_motion": "Ge 97%"}, {"frequency_cm-1": 71, "symmetry": "A1", "area_percent_of_strongest": null, "kinetic_energy_and_motion": "Ge 53%, Te 32%, S 15%"}, {"frequency_cm-1": 85, "symmetry": "B2", "area_percent_of_strongest": null, "kinetic_energy_and_motion": "Te 52%, Ge 45%"}, {"frequency_cm-1": 86, "symmetry": "A1", "area_percent_of_strongest": null, "kinetic_energy_and_motion": "Te 78%, Ge 22%"}, {"frequency_cm-1": 93, "symmetry": "A1", "area_percent_of_strongest": null, "kinetic_energy_and_motion": "Te 75%, Ge 25%"}, {"frequency_cm-1": 94, "symmetry": "B2", "area_percent_of_strongest": null, "kinetic_energy_and_motion": "Te 67%, Ge 33%"}, {"frequency_cm-1": 107, "symmetry": "B2", "area_percent_of_strongest": null, "kinetic_energy_and_motion": "Ge 63%, S 30%"}, {"frequency_cm-1": 109, "symmetry": "B1", "area_percent_of_strongest": null, "kinetic_energy_and_motion": "Ge 49%, S 31%, Te 20%"}, {"frequency_cm-1": 112, "symmetry": "B1", "area_percent_of_strongest": null, "kinetic_energy_and_motion": "S 44%, Te 28%, Ge 28%; stretches Ge–S"}, {"frequency_cm-1": 124, "symmetry": "A2", "area_percent_of_strongest": null, "kinetic_energy_and_motion": "Ge 62%, Te 38%"}, {"frequency_cm-1": 124, "symmetry": "A2", "area_percent_of_strongest": null, "kinetic_energy_and_motion": "Ge 56%, Te 44%"}, {"frequency_cm-1": 127, "symmetry": "B1", "area_percent_of_strongest": null, "kinetic_energy_and_motion": "Ge 53%, Te 32%, S 15%"}, {"frequency_cm-1": 132, "symmetry": "A1", "area_percent_of_strongest": null, "kinetic_energy_and_motion": "Ge 56%, Te 43%"}, {"frequency_cm-1": 143, "symmetry": "A1", "area_percent_of_strongest": null, "kinetic_energy_and_motion": "Ge 66%, Te 34%"}, {"frequency_cm-1": 149, "symmetry": "B2", "area_percent_of_strongest": null, "kinetic_energy_and_motion": "Ge 64%, Te 33%"}, {"frequency_cm-1": 153, "symmetry": "A1", "area_percent_of_strongest": null, "kinetic_energy_and_motion": "Ge 64%, Te 36%"}, {"frequency_cm-1": 156, "symmetry": "B2", "area_percent_of_strongest": null, "kinetic_energy_and_motion": "Ge 64%, Te 36%"}, {"frequency_cm-1": 183, "symmetry": "B2", "area_percent_of_strongest": null, "kinetic_energy_and_motion": "Ge 53%, S 38%"}, {"frequency_cm-1": 226, "symmetry": "A1", "area_percent_of_strongest": null, "kinetic_energy_and_motion": "S 72%, Ge 28%; stretches Ge–S"}], "optical_modes_by_where_symmetry_allows_them": {"Raman": "4A2", "Raman and infrared": "9A1 + 5B1 + 9B2"}, "mean_electronic_permittivity": 38.52}, "ground_state": {"method": "r²SCAN+rVV10", "program": "dft", "energy_above_hull_meV_per_atom": 73, "magnetic_order": "none"}, "notes_on_the_results": {"notes": ["In r²SCAN+rVV10 the least direct gap is only 0.45 eV, under our limit of 0.7 eV, below which a response of third order depends strongly on the gap, and may not be converged. So the lines' areas are unsettled, and nothing that rests on them counts as a value.", "Its lines under 50 cm⁻¹ aren't counted among the strongest, in the shares or in the efficiencies. They lie close to the laser's own line, and their areas go nearly as the inverse square of an unsure frequency. As calculated, and in percent of the strongest line above 50 cm⁻¹, those areas are 2 at 37, 2 at 38, under 1 at 41 and 2 at 43 cm⁻¹.", "By the unsettled areas, the line of largest area above 50 cm⁻¹, at 143 cm⁻¹ and of symmetry A1, has an efficiency of 865413 × 10⁻⁹ per cm and steradian, and 26% of the area of all the transverse lines above 50 cm⁻¹. Together, they have 3267053 × 10⁻⁹ per cm and steradian.", "The line at 109 cm⁻¹ is 81% as strong as the strongest, so a small error could make them change places.", "In the vibration at 143 cm⁻¹, with the largest move of an atom taken as 0.1 Å, the first-order changes of length include 0.00 to +0.02 Å for Ge–S (2.54 to 2.78 Å long, and changing most at 2.78) and −0.10 to +0.12 Å for Ge–Te (2.77 to 3.20 Å long, and changing most at 3.19).", "For the three strongest lines above 50 cm⁻¹ by the unsettled areas, the sites with at least 15% of the kinetic energy are: Ge3 (43%), Ge2 (23%) and Te1 (21%) in the A1 line at 143 cm⁻¹; S (31%), Ge2 (26%), Ge3 (22%) and Te2 (17%) in the B1 line at 109 cm⁻¹; S (44%), Te1 (28%) and Ge3 (22%) in the B1 line at 112 cm⁻¹. An element's sites are numbered in the structure's order.", "With a least direct gap of only 0.45 eV in r²SCAN+rVV10, the Raman strengths are rough, and in our test a gap of 1.2 eV gave ZnO the wrong strongest line. They grow fast as a gap narrows, so any error in the gap shows in them, and a laser of 2.33 eV that is near the real gap, or above it, gives other strengths, by resonance.", "An imaginary frequency means that in r²SCAN+rVV10 the crystal would distort along that vibration. Moving the atoms along the vibration at 68i cm⁻¹ would lower the space group to Cm.", "The remaining notes are on the crystal's structure and ground state.", "In r²SCAN+rVV10, a gap as narrow as this crystal's is often half the real one, or less."]}, "run_times": {"this_property": ["r²SCAN+rVV10 finite-difference Γ-point phonons with their ground state (10 atoms, 192 k-points): 5.4 min on 16 vCPUs (AMD EPYC).", "r²SCAN DFPT permittivity and Born charges with their ground state (10 atoms, 192 k-points, 1,152-point k-mesh for the density and further k-points of its own for the field's response): 3.5 min on 16 vCPUs (AMD EPYC).", "r²SCAN DFPT Raman tensors and χ⁽²⁾ with their ground state (10 atoms, 49 k-points, 576-point k-mesh for the density and further k-points of its own for the field's response): 2.1 h on 16 vCPUs (AMD EPYC).", "Together these used 36 vCPU-hours."]}}